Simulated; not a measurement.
{"formula": "C20H36Cl2CuN12O8", "space_group": "P-1", "property": "band gap", "method": {"name": "HSE06, without phonons or spin–orbit coupling", "program": "dft", "known_error": "In our tests on nine magnetic oxides of copper, HSE06's gap was always wider than the measured one, by 1.4 eV on average."}, "notes": ["The least direct gap is taken within one spin.", "Excitations within a partly filled d shell can absorb light far below this gap.", "Coordinates of k are in the reciprocal axes of the conventional cell.", "The remaining notes are on the crystal's structure and ground state.", "r²SCAN+rVV10 can choose the wrong magnetic order, or give one to a crystal that really has none."], "caution": "The crystal's structure or ground state is in some doubt; see the notes after the results.", "values": {"band_gap_eV": 3.59, "gap_type": "between opposite spins", "valence_top_at": "zone-boundary point k = (0, 0, 0.5)", "conduction_bottom_at": "Γ", "least_direct_gap_eV": 3.62, "least_direct_gap_at": "zone-boundary point k = (0, 0, 0.5)", "sizes_of_the_largest_moments_within_atomic_spheres_μB": {"Cu": 0.69}}, "structure": {"cell": {"a": 7.798, "b": 8.112, "c": 12.248, "alpha": 92.48, "beta": 101.83, "gamma": 111.02}, "sites": [["Cu", "1a", 0, 0, 0], ["C", "2i", 0.0952, 0.2159, 0.8028], ["C", "2i", 0.1819, 0.1995, 0.4864], ["C", "2i", 0.1916, 0.3697, 0.2182], ["C", "2i", 0.2135, 0.3245, 0.4005], ["C", "2i", 0.1993, 0.5, 0.0738], ["C", "2i", 0.2603, 0.1576, 0.8073], ["C", "2i", 0.2778, 0.509, 0.4345], ["C", "2i", 0.2964, 0.6265, 0.3565], ["C", "2i", 0.3634, 0.1555, 0.926], ["C", "2i", 0.3669, 0.8225, 0.3824], ["O", "2i", 0.2236, 0.6803, 0.8283], ["O", "2i", 0.2337, 0.7527, 0.6435], ["O", "2i", 0.3855, 0.564, 0.7217], ["O", "2i", 0.4899, 0.128, 0.2097], ["N", "2i", 0.0555, 0.9082, 0.1513], ["N", "2i", 0.1609, 0.3368, 0.1065], ["N", "2i", 0.1734, 0.2556, 0.2939], ["N", "2i", 0.2477, 0.5511, 0.2479], ["N", "2i", 0.2515, 0.0075, 0.9793], ["N", "2i", 0.2518, 0.6353, 0.1547], ["H", "2i", 0.0334, 0.1561, 0.4898], ["H", "2i", 0.0383, 0.2298, 0.7155], ["H", "2i", 0.1205, 0.0243, 0.206], ["H", "2i", 0.1532, 0.8522, 0.1497], ["H", "2i", 0.1441, 0.3477, 0.8502], ["H", "2i", 0.19, 0.5252, -0.0128], ["H", "2i", 0.2099, 0.0819, 0.4635], ["H", "2i", 0.2133, 0.0264, 0.7584], ["H", "2i", 0.2304, 0.8897, 0.9346], ["H", "2i", 0.2679, 0.2645, 0.5697], ["H", "2i", 0.266, 0.876, 0.3383], ["H", "2i", 0.3114, 0.5588, 0.5226], ["H", "2i", 0.3316, 0.0146, 0.0576], ["H", "2i", 0.3604, 0.2524, 0.7678], ["H", "2i", 0.3919, 0.8569, 0.4727], ["H", "2i", 0.3937, 0.2795, 0.9789], ["H", "2i", 0.4983, 0.145, 0.9241], ["H", "2i", 0.4967, 0.8867, 0.3542], ["Cl", "2i", 0.3383, 0.7167, 0.7455]], "relaxed_in": "r²SCAN+rVV10", "starting_structure": "a measured one from the Crystallography Open Database"}, "ground_state": {"method": "r²SCAN+rVV10", "program": "dft", "energy_above_hull_meV_per_atom": 393, "band_gap_eV": 1.67, "magnetic_order": "ferromagnetic", "kind_of_order_is_decided_in_this_method": false}, "notes_on_the_results": {"notes": ["The valence top is in the majority spin, and the conduction bottom in the other.", "At their nearest, the two edges' k-points lie 0.26 Å⁻¹ apart.", "The remaining notes are on the crystal's structure and ground state.", "Its volume ends 8% smaller than in the measured structure from which it began. The calculation leaves out thermal and zero-point expansion.", "The magnetic order is undecided, since the lowest states are too close to rank with confidence. The spins lie 7.8 Å or more apart and hardly couple, so they would be paramagnetic at all but the lowest temperatures.", "The gap depends on the order: in r²SCAN+rVV10 and on the same k-points, another state, with opposed spins and no net moment, has a gap that is 0.09 eV wider."]}, "run_times": {"this_property": ["HSE06 single point with band energies (79 atoms, 18 k-points, bands at 7 k-points, spin-polarised): 2.2 min on 32 vCPUs (Intel Xeon)."]}}